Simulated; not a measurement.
{"formula": "Mg48Si34O85(OH)62", "space_group": "Pm", "property": "the elastic constants, and the bulk, shear and Young's moduli, in HSE06+D3", "method": {"name": "small strains in HSE06, starting from the crystal as relaxed in HSE06+D3", "program": "dft", "run_in": "HSE06+D3", "as_run": ["The DFT code strained the relaxed crystal in HSE06+D3. Its stresses are corrected for a coarse k-mesh by runs of r²SCAN+rVV10."], "by_quantity": ["bulk modulus: HSE06+D3, Hill's mean"], "in_general": "The crystal is relaxed in HSE06, with D3 dispersion if its ground state is in HSE06+D3 or has layers, chains or molecules, and strained slightly along each independent direction, in its magnetic order. Each cell's atoms are relaxed on a coarse k-mesh, and r²SCAN's change of stress on a fine one corrects for that, except in magnetic, correlated or nearly gapless insulators. The moduli are Hill's means at 0 K. The DFT code relaxes the crystal and each strained cell's atoms, and gives the stresses. Our own scripts combine them and fit the constants."}, "notes": ["The DFT code strained the relaxed crystal in HSE06+D3. Its stresses are corrected for a coarse k-mesh by runs of r²SCAN+rVV10."], "caution": "Some of these results are doubtful; see the notes after them.", "values": {"bulk_modulus_in_HSE06+D3_in_GPa": 71, "shear_modulus_in_HSE06+D3_in_GPa": 42, "Young's_modulus_in_HSE06+D3_in_GPa": 105}, "structure": {"cell": {"a": 7.163, "b": 9.174, "c": 43.091, "beta": 91.02}, "sites": [["Mg", "1a", 0, 0, 0], ["Mg", "1a", 0.001, 0, 0.2497], ["Mg", "1a", 0.0221, 0, 0.1247], ["Mg", "1a", 0.8262, 0, 0.6264], ["Mg", "1a", 0.8332, 0, 0.5017], ["Mg", "1a", 0.8563, 0, 0.7508], ["Mg", "1a", 0.9003, 0, 0.3765], ["Mg", "1a", 0.9307, 0, 0.8753], ["Mg", "1b", 0.0168, 0.5, 0.0623], ["Mg", "1b", 0.0173, 0.5, 0.1871], ["Mg", "1b", 0.825, 0.5, 0.5641], ["Mg", "1b", 0.8359, 0.5, 0.6886], ["Mg", "1b", 0.8532, 0.5, 0.4391], ["Mg", "1b", 0.8879, 0.5, 0.8131], ["Mg", "1b", 0.958, 0.5, 0.3123], ["Mg", "1b", 0.9715, 0.5, 0.9376], ["Mg", "2c", -0.007, 0.3344, 0.25], ["Mg", "2c", 0.0026, 0.3345, 1.0004], ["Mg", "2c", 0.0164, 0.1656, 0.0627], ["Mg", "2c", 0.0139, 0.1655, 0.1875], ["Mg", "2c", 0.0203, 0.3344, 0.1251], ["Mg", "2c", 0.827, 0.3344, 0.626], ["Mg", "2c", 0.8274, 0.1656, 0.5637], ["Mg", "2c", 0.8356, 0.1656, 0.6882], ["Mg", "2c", 0.8377, 0.3344, 0.5014], ["Mg", "2c", 0.8533, 0.3345, 0.7504], ["Mg", "2c", 0.8625, 0.1657, 0.4389], ["Mg", "2c", 0.8874, 0.1662, 0.8125], ["Mg", "2c", 0.8996, 0.3345, 0.3759], ["Mg", "2c", 0.9309, 0.3357, 0.8753], ["Mg", "2c", 0.9597, 0.1656, 0.3129], ["Mg", "2c", 0.9719, 0.1661, 0.9381], ["H", "1a", 0.1179, 0, 0.5454], ["H", "1a", 0.1212, 0, 0.6674], ["H", "1a", 0.1615, 0, 0.4234], ["H", "1a", 0.164, 0, 0.7895], ["H", "1a", 0.2236, 0, 0.9146], ["H", "1a", 0.2448, 0, 0.2939], ["H", "1a", 0.2784, 0, 0.0393], ["H", "1a", 0.2857, 0, 0.1659], ["H", "1a", 0.5587, 0, 0.5859], ["H", "1a", 0.5755, 0, 0.7119], ["H", "1a", 0.5838, 0, 0.4581], ["H", "1a", 0.6367, 0, 0.8361], ["H", "1a", 0.6701, 0, 0.331], ["H", "1a", 0.6943, 0, 0.9607], ["H", "1a", 0.7227, 0, 0.2048], ["H", "1a", 0.7299, 0, 0.0829], ["H", "1b", 0.1151, 0.5, 0.6064], ["H", "1b", 0.1308, 0.5, 0.4845], ["H", "1b", 0.1357, 0.5, 0.7283], ["H", "1b", 0.1997, 0.5, 0.8528], ["H", "1b", 0.1898, 0.5, 0.3573], ["H", "1b", 0.2589, 0.5, 0.9761], ["H", "1b", 0.2707, 0.5, 0.2302], ["H", "1b", 0.2874, 0.5, 0.1025], ["H", "1b", 0.5623, 0.5, 0.6489], ["H", "1b", 0.5646, 0.5, 0.5225], ["H", "1b", 0.5986, 0.5, 0.7749], ["H", "1b", 0.6139, 0.5, 0.3941], ["H", "1b", 0.6616, 0.5, 0.8975], ["H", "1b", 0.6965, 0.5, 0.2653], ["H", "1b", 0.7192, 0.5, 0.0219], ["H", "1b", 0.7313, 0.5, 0.1439], ["H", "2c", 0.2244, 0.3282, 0.9147], ["H", "2c", 0.2341, 0.3246, 0.2934], ["H", "2c", 0.2597, 0.1709, 0.9786], ["H", "2c", 0.2798, 0.3265, 0.0419], ["H", "2c", 0.2696, 0.1779, 0.2297], ["H", "2c", 0.2843, 0.324, 0.1671], ["H", "2c", 0.2872, 0.1748, 0.1046], ["H", "2c", 0.566, 0.1772, 0.5215], ["H", "2c", 0.5591, 0.3243, 0.584], ["H", "2c", 0.5619, 0.1743, 0.6464], ["H", "2c", 0.5738, 0.327, 0.7091], ["H", "2c", 0.5851, 0.3204, 0.4586], ["H", "2c", 0.5976, 0.1704, 0.7724], ["H", "2c", 0.6246, 0.1761, 0.3946], ["H", "2c", 0.6363, 0.3282, 0.8363], ["Si", "2c", 0.2113, 0.1656, 0.6066], ["Si", "2c", 0.2139, 0.3349, 0.5463], ["Si", "2c", 0.2173, 0.3343, 0.667], ["Si", "2c", 0.2263, 0.1643, 0.4862], ["Si", "2c", 0.2322, 0.1655, 0.7273], ["Si", "2c", 0.2499, 0.337, 0.4267], ["Si", "2c", 0.2566, 0.3352, 0.7871], ["Si", "2c", 0.2989, 0.1649, 0.8465], ["Si", "2c", 0.2958, 0.1652, 0.3675], ["Si", "2c", 0.5616, 0.1649, 0.9036], ["Si", "2c", 0.5609, 0.3349, 0.3218], ["Si", "2c", 0.6012, 0.3352, 0.963], ["Si", "2c", 0.6053, 0.1645, 0.2628], ["Si", "2c", 0.6224, 0.1655, 0.0228], ["Si", "2c", 0.6254, 0.3346, 0.2032], ["Si", "2c", 0.6335, 0.3343, 0.0829], ["Si", "2c", 0.6346, 0.1656, 0.1432], ["O", "1a", -0.0152, 0, 0.5441], ["O", "1a", -0.012, 0, 0.6673], ["O", "1a", 0.0289, 0, 0.4207], ["O", "1a", 0.031, 0, 0.7904], ["O", "1a", 0.0896, 0, 0.9145], ["O", "1a", 0.1114, 0, 0.2949], ["O", "1a", 0.1452, 0, 0.0409], ["O", "1a", 0.1524, 0, 0.1672], ["O", "1a", 0.2959, 0, 0.6042], ["O", "1a", 0.3129, 0, 0.4856], ["O", "1a", 0.3145, 0, 0.7236], ["O", "1a", 0.3683, 0, 0.8378], ["O", "1a", 0.3634, 0, 0.3743], ["O", "1a", 0.4918, 0, 0.9122], ["O", "1a", 0.5181, 0, 0.2669], ["O", "1a", 0.5502, 0, 0.1467], ["O", "1a", 0.54, 0, 0.0267], ["O", "1a", 0.6918, 0, 0.5844], ["O", "1a", 0.7087, 0, 0.7102], ["O", "1a", 0.7172, 0, 0.4578], ["O", "1a", 0.7707, 0, 0.8363], ["O", "1a", 0.8036, 0, 0.3312], ["O", "1a", 0.8274, 0, 0.9601], ["O", "1a", 0.8556, 0, 0.2066], ["O", "1a", 0.8631, 0, 0.0833], ["O", "1b", -0.0021, 0.5, 0.4825], ["O", "1b", 0.0026, 0.5, 0.7288], ["O", "1b", 0.0665, 0.5, 0.8521], ["O", "1b", 0.0563, 0.5, 0.3576], ["O", "1b", 0.1255, 0.5, 0.9777], ["O", "1b", 0.1372, 0.5, 0.2307], ["O", "1b", 0.1542, 0.5, 0.1041], ["O", "1b", 0.2995, 0.5, 0.5445], ["O", "1b", 0.3008, 0.5, 0.6641], ["O", "1b", 0.3367, 0.5, 0.7818], ["O", "1b", 0.3366, 0.5, 0.4288], ["O", "1b", 0.4794, 0.5, 0.3251], ["O", "1b", 0.521, 0.5, 0.9684], ["O", "1b", 0.5402, 0.5, 0.207], ["O", "1b", 0.5499, 0.5, 0.0864], ["O", "1b", 0.6954, 0.5, 0.6472], ["O", "1b", 0.6978, 0.5, 0.5214], ["O", "1b", 0.7319, 0.5, 0.7733], ["O", "1b", 0.7473, 0.5, 0.3939], ["O", "1b", 0.7947, 0.5, 0.8984], ["O", "1b", 0.8288, 0.5, 0.2683], ["O", "1b", 0.8523, 0.5, 0.0218], ["O", "1b", 0.8644, 0.5, 0.1449], ["O", "1b", 0.982, 0.5, 0.6057], ["O", "2c", -0.0103, 0.1661, 0.6059], ["O", "2c", -0.0076, 0.3342, 0.5445], ["O", "2c", -0.0043, 0.3336, 0.6673], ["O", "2c", 0.0051, 0.1653, 0.4831], ["O", "2c", 0.0108, 0.1666, 0.7288], ["O", "2c", 0.0297, 0.3358, 0.4215], ["O", "2c", 0.0359, 0.3332, 0.7899], ["O", "2c", 0.0785, 0.1716, 0.3587], ["O", "2c", 0.0804, 0.1672, 0.8529], ["O", "2c", 0.0909, 0.3321, 0.9149], ["O", "2c", 0.1011, 0.3321, 0.2943], ["O", "2c", 0.1262, 0.1666, 0.978], ["O", "2c", 0.1365, 0.1688, 0.2306], ["O", "2c", 0.1463, 0.3326, 0.0413], ["O", "2c", 0.151, 0.3319, 0.1673], ["O", "2c", 0.1538, 0.1677, 0.1042], ["O", "2c", 0.2967, 0.2603, 0.5781], ["O", "2c", 0.2988, 0.2391, 0.6382], ["O", "2c", 0.3039, 0.2415, 0.518], ["O", "2c", 0.3095, 0.2618, 0.6983], ["O", "2c", 0.3215, 0.2536, 0.458], ["O", "2c", 0.3297, 0.2356, 0.7583], ["O", "2c", 0.359, 0.2702, 0.818], ["O", "2c", 0.3537, 0.2566, 0.3984], ["O", "2c", 0.4312, 0.222, 0.8749], ["O", "2c", 0.4336, 0.2278, 0.3418], ["O", "2c", 0.5001, 0.271, 0.9319], ["O", "2c", 0.5109, 0.2788, 0.2867], ["O", "2c", 0.5266, 0.2342, 0.9914], ["O", "2c", 0.535, 0.2264, 0.2291], ["O", "2c", 0.5436, 0.2645, 0.0512], ["O", "2c", 0.5474, 0.2686, 0.1703], ["O", "2c", 0.5503, 0.2345, 0.1109], ["O", "2c", 0.6924, 0.3322, 0.5842], ["O", "2c", 0.6953, 0.1674, 0.647], ["O", "2c", 0.6992, 0.1681, 0.5213], ["O", "2c", 0.7072, 0.3327, 0.7098], ["O", "2c", 0.718, 0.331, 0.4581], ["O", "2c", 0.7311, 0.1664, 0.7729], ["O", "2c", 0.7576, 0.168, 0.3944], ["O", "2c", 0.7697, 0.3322, 0.8359], ["O", "2c", 0.7807, 0.1672, 0.8976], ["O", "2c", 0.7792, 0.3295, 0.33], ["O", "2c", 0.8221, 0.3333, 0.9605], ["O", "2c", 0.8259, 0.1634, 0.2676], ["O", "2c", 0.8439, 0.1664, 0.0217], ["O", "2c", 0.8468, 0.3349, 0.2061], ["O", "2c", 0.8562, 0.1657, 0.1447], ["O", "2c", 0.8551, 0.3339, 0.0832]], "relaxed_in": "HSE06+D3", "starting_structure": "a measured one from the Crystallography Open Database"}, "notes_on_the_results": {"notes": ["Elastic constants in GPa (atoms relaxed under strains of about 1%, x along a and y in the plane of a and b): C₁₁ = 105, C₁₂ = 17.5, C₁₃ = 20.4, C₂₂ = 209, C₂₃ = 53.8, C₃₃ = 190, C₄₄ = 71.5, C₅₅ = 21.7, C₆₆ = 18.2, C₁₅ = 2.5, C₂₅ = 1.4, C₃₅ = 3.3, C₄₆ = −4.1.", "A polycrystal, by Hill's mean: bulk modulus 71.5 GPa, shear modulus 41.9 GPa, Young's modulus 105 GPa, Poisson's ratio 0.26. The crystal is so anisotropic that the mean is only a rough guide, since Reuss's and Voigt's bounds put the shear modulus between 33.9 and 49.8 GPa.", "Held at HSE06+D3's lattice and not its own, and with its atoms relaxed, r²SCAN+rVV10 gives a bulk modulus of 75.1 GPa and a shear modulus of 40.6 GPa."]}, "run_times": {"this_calculation": ["r²SCAN+rVV10 relaxation in a fixed cell for the elastic constants, 9 runs (291 atoms, 12 k-points): from 11 min to 22 min (both of those: 7 steps) on 16 vCPUs, summing to 2.2 h.", "HSE06+D3 relaxation in a fixed cell for the elastic constants, 8 runs (291 atoms, 2 k-points): from 3.0 min (4 steps) to 11 min (7 steps) on 32 vCPUs, summing to 46 min.", "r²SCAN+rVV10 single point for the elastic constants, 16 runs (291 atoms): from 35 s (2 k-points) to 6.9 min (12 k-points) on 16 vCPUs, summing to 43 min.", "Together these used 71 vCPU-hours."]}}